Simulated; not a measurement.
{"formula": "Pt7Zn12", "space_group": "Pbam", "property": "orbital make-up of the electronic states", "method": {"name": "r²SCAN, with Löwdin's projections of the states", "program": "our DFT code", "known_error": "In our tests on 61 crystals, our DFT code and VASP agreed within 0.05 eV on a centre and 1 point on a share nine times in ten, but another choice of orbitals often changes a share by 10 to 60% of itself, and typically moves a centre by 0.1 eV, or by 0.3 for an early metal's d and 0.7 for a metal's p."}, "notes": ["Our DFT code projects the states on free atoms' orbitals, made orthogonal by Löwdin's method, and our own script averages over energy, so counts and shares are approximate.", "A shell's centre is the mean energy of the middle 80% of its filled states, over all its element's atoms, and its marks are the means around their 10% and 90% points. Its count includes its share of the bonds, so a formally empty shell has one too.", "In our tests against measurement (in arXiv:1505.05245 and arXiv:2007.11150), r²SCAN put the d states of Zn and Cd 1.6 to 3.2 eV too high.", "Energies are from the Fermi level, and states are counted down to −12 eV, or −17 for Zn 3d. A shell may have gaps between its marks, so its centre is a mean and needn't be a level. Weight in a distant band can pull a mark far out, and the centre too.", "Densities of states are of both spins, and are converged to about 5%, except beside narrow peaks and in dips. Those at the Fermi level are averaged over about 0.1 eV, so beside a steep edge they take in its tail.", "These states are calculated without spin–orbit coupling, which would split Pt 5d."], "caution": "Some of these results are doubtful; see the notes after them.", "structure": {"cell": {"a": 6.953, "b": 28.817, "c": 2.774}, "sites": [["Pt", "2a", 0, 0, 0], ["Pt", "4g", 0.0058, 0.1442, 0], ["Pt", "4g", 0.0381, 0.7188, 0], ["Pt", "4g", 0.0369, 0.5675, 0], ["Zn", "4h", 0.1236, 0.0713, 0.5], ["Zn", "4h", 0.1309, 0.6433, 0.5], ["Zn", "4h", 0.1399, 0.216, 0.5], ["Zn", "4h", 0.183, 0.492, 0.5], ["Zn", "4h", 0.2278, 0.8006, 0.5], ["Zn", "4h", 0.2547, 0.8986, 0.5]], "relaxed_in": "r²SCAN", "starting_structure": "a measured one from the Crystallography Open Database"}, "values": {"filled_shells": {"Pt 5d": {"electrons_per_atom": 9.3, "centre_eV": -3.71, "lower_mark_eV": -6.4, "upper_mark_eV": -2.1}, "Zn 3d": {"electrons_per_atom": 10.0, "centre_eV": -7.64, "lower_mark_eV": -8.2, "upper_mark_eV": -6.8}}, "states_at_the_fermi_level_per_eV_per_atom": 0.23, "mean_states_per_eV_per_atom_in_ranges_from_the_fermi_level": {"−1.5 to 0 eV": 0.24, "−0.3 to 0 eV": 0.25, "0 to 0.3 eV": 0.23, "0 to 1.5 eV": 0.26}, "shares_at_the_fermi_level_percent": {"Pt 5d": 25, "Zn 3d": 2, "the rest": 73}, "states_at_the_fermi_level_per_eV_per_atom_of_its_element": {"Pt 5d": 0.16, "Zn 3d": 0.006}}, "ground_state": {"method": "r²SCAN", "program": "our DFT code", "energy_above_hull_meV_per_atom": 1, "magnetic_order": "none"}, "notes_on_the_results": {"notes": ["Within 1.5 eV of the Fermi level the density of states, per eV and atom and averaged over about 0.1 eV, is highest (0.32) at +1.15 eV. Within 1.5 eV of the Fermi level it is lowest (0.23) at the upper end of that range.", "The rest of the states lies in shells that aren't named, such as most elements' outer s, or in no orbital, as between the atoms. At the Fermi level it is so large that the named shells are a poor description. Most metals' empty p shells aren't projected on, so their neighbours' counts and shares take in part of that weight."]}, "run_times": {"this_property": ["Our DFT code, r²SCAN single point with density of states (38 atoms, 195 k-points, 720-point k-mesh for the density of states): 5.4 min on 16 vCPUs (AMD EPYC)."]}}